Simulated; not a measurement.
{"formula": "Na2PdSe2", "space_group": "Cmc2_1", "property": "spontaneous polarisation and its reversal", "method": {"name": "r²SCAN, by the Berry phase along a path from a relaxed non-polar structure, at 0 K", "program": "The DFT code, with our own scripts for that structure, the path, the branch and the barrier", "known_error": "In our tests on 22 ferroelectric phases, the polarisation at 0 K was typically 28% from the one measured at finite temperature and usually too high, by half or more in all five with barriers under 5 meV per atom. At worst it was 6.6 times the measured one in SrBi₂Ta₂O₉ and 3.5 times in Sn₂P₂S₆, or 1.9 and 2.3 times other published values, which we took up only after seeing those misses. No measurement tests the barrier or the field."}, "notes": ["The polarisation is the change from the reference, a non-polar structure halfway to the reversed crystal, on the one branch that the Berry phase follows over 7 points of a path from there to the crystal, which are interpolated and not relaxed. It is the charge that this route carries, and one that moves other atoms, or turns whole molecules, can give another size or the opposite sign.", "The reference was relaxed with its symmetry held, and is given with its own axes, origin and order of sites.", "The reference is the top of the path. Another route could be easier.", "The ideal field comes from the path's steepest slope of the energy against the polarisation, with the whole crystal turning over at once. Real crystals switch at far lower fields, by moving the walls between domains, if they don't break down first.", "Of four far references that were found, DFT was given only the one that a learned potential, PET-OMat, chose after relaxing each itself. No value here is the potential's.", "References were sought only in the crystal's primitive cell. An antipolar order that needs a larger cell wasn't tried, and could lie far lower, even below the crystal."], "caution": "Some of these results are doubtful; see the notes after them.", "structure": {"cell": {"a": 3.711, "b": 10.707, "c": 11.319}, "sites": [["Na", "4a", 0, 0.0634, 0], ["Na", "4a", 0, 0.3242, 0.2205], ["Pd", "4a", 0, 0.3648, 0.8788], ["Se", "4a", 0, 0.0468, 0.2592], ["Se", "4a", 0, 0.2225, 0.4998]], "relaxed_in": "r²SCAN", "starting_structure": "a calculated one from the Materials Project"}, "values": {"spontaneous_polarisation_μC_per_cm2": 7.1, "switching_barrier_upper_bound_meV_per_atom": 4.5, "polar_well_depth_upper_bound_meV_per_atom": 4.5, "ideal_switching_field_upper_bound_MV_per_cm": 7.2, "its_components_along_the_axes_μC_per_cm2": {"c": -7.1}, "quanta_between_branches_μC_per_cm2": {"c": 80.7}, "shifts_along_the_polarisation_Å": {"Na1": 0.17, "Na2": 0.27, "Pd": 0.01, "Se1": 0.03, "Se2": -0.03}, "reference_band_gap_eV": 0.95, "reference_energy_above_the_crystal_meV_per_atom": 4.5, "reference_structure": {"space_group": "P2_1/c", "cell": {"a": 3.718, "b": 11.428, "c": 5.707, "beta": 110.52}, "sites": [["Na", "4e", 0.3154, 0.1353, 0.6141], ["Pd", "2a", 0, 0, 0], ["Se", "4e", 0.4049, 0.6181, 0.3219]]}}, "ground_state": {"method": "r²SCAN", "program": "dft", "energy_above_hull_meV_per_atom": 0, "magnetic_order": "none"}, "notes_on_the_results": {"notes": ["The shifts of the crystal's sites run from the reference to the crystal, and are measured from the mean of the Se atoms. The largest shift in any direction is 0.57 Å, of Na.", "The path has a gap at every point that was calculated.", "The search went on to far references, which take a large shear, or a shift of over 1.2 Å for some atom or 0.56 Å as a root mean square. Their paths' values are printed only for comparison, since a real crystal may well not switch by so long a route.", "A far one, in space group Cmcm, lies 51.1 meV per atom above the crystal. Its unrelaxed path's barrier is 68.7 meV per atom, and it carries 7.1 μC/cm².", "The remaining notes are on the crystal's structure and ground state.", "An estimate puts this formula's other structure higher. It rests on a stored DFT result in the DFT code's r²SCAN+rVV10, shifted by a fit to the scale of the DFT code's r²SCAN. Only the shift depends on a structure that a learned potential relaxed.", "At its size, the gap in r²SCAN is typically 20 to 40% too narrow, by our tests, and can be under half the real one."]}, "run_times": {"this_property": ["r²SCAN relaxation, 2 runs (10 atoms, 48 k-points): 19 s (6 steps) and 29 s (10 steps) on 4 vCPUs (AMD EPYC).", "r²SCAN relaxation, 2 runs (10 atoms): 9 s (160 k-points, 2 steps) and 14 s (96 k-points, 5 steps) on 16 vCPUs (AMD EPYC).", "r²SCAN single point (10 atoms, 176 k-points): 26 s on 4 vCPUs (AMD EPYC).", "r²SCAN single point with band energies, 3 runs (10 atoms, 96 k-points): from 11 s (bands at 70 k-points) to 16 s (bands at 196 k-points) on 16 vCPUs (AMD EPYC), summing to 38 s.", "r²SCAN single point with band energies, 3 runs (10 atoms, 96 k-points): from 18 s (bands at 15 k-points) to 28 s (bands at 57 k-points) on 4 vCPUs (AMD EPYC), summing to 69 s.", "r²SCAN single point with Berry-phase polarisation, 10 runs (10 atoms, 243 k-points): 30 to 43 s each on 4 vCPUs (AMD EPYC), summing to 6.3 min.", "r²SCAN single point with Berry-phase polarisation, 7 runs (10 atoms, 243 k-points): 10 to 16 s each on 16 vCPUs (AMD EPYC), summing to 93 s.", "The learned potential PET-OMat, screening of polarisation-switching paths (10 atoms, 4 paths): 36 s on 4 vCPUs (AMD EPYC).", "Together these used 78 vCPU-minutes."]}}